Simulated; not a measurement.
{"formula": "FeCoSi", "space_group": "P-62m", "property": "relaxed structure and formation energy", "method": {"name": "r²SCAN", "program": "dft", "known_error": "On magnetic metals in our tests, it missed measured formation enthalpies by 0.08 eV per atom and volumes by 2% on average. Its competing phases and elements may have used any of our builds. Put on one zero, their energies agreed within 0.13 meV per atom in nine of ten, but about one magnetic run in fifty ended in another state."}, "notes": ["A learned potential took the relaxation's first steps, and DFT finished it. No distortion of lower symmetry was looked for, except any that an order of spins or orbitals brings, so the crystal may be unstable against one.", "The hull is built from a list of measured and predicted phases of these elements, in the same method. Most of those were relaxed by a learned potential and then loosely by DFT, which in a few left the potential's cell as it was.", "In our tests the cohesive energies of 22 transition metals missed by 0.4 eV per atom on average, and a compound carries its elements' errors in proportion.", "The states at the Fermi level are averaged over about 0.1 eV.", "A label such as Si1 counts that element's sites, in the structure's order.", "The formation energy is relative to ferromagnetic bcc Fe, ferromagnetic fcc Co (lower in r²SCAN than its usual form) and diamond Si.", "r²SCAN puts the magnetic metals Cr, Fe and Co too low in energy beside many of their compounds, so one that has been made can seem unstable, most of all where that element is among its competing phases. In our tests, the formation energies of CoSb, Co₂P, Zr₂Co, HfCo₂, FeGe, FeSi and Cr₃Si lay about 0.1 to 0.2 eV per atom above measured ones, but those of Pt's alloys with Cr or Fe (CrPt₃, FePt, FePt₃ and Fe₃Pt) lay about as far below.", "r²SCAN can give a metal moments that are too large, or that the real one lacks, and can choose the wrong order."], "values": {"formation_energy_eV_per_atom": -0.279, "energy_above_hull_meV_per_atom": 109, "cohesive_energy_eV_per_atom": 4.97, "band_gap_eV": 0.0, "states_at_fermi_level_per_eV_per_atom": 0.35, "unenhanced_sommerfeld_coefficient_mJ_per_K2_per_mol_of_atoms": 0.81, "density_g_per_cm3": 6.96, "volume_Å3_per_atom": 11.37, "magnetic_order": "ferromagnetic", "kind_of_order_is_decided_in_this_method": true, "net_moment_μB_per_formula_unit": 3.09, "dimensions_of_bonding": 3, "is_polar": false, "nearest_neighbours_Å": {"Co–Si": 2.24, "Fe–Si": 2.45}, "neighbours": {"Fe": "5 Si at 2.45 Å and 6 Co (2 at 2.59 and 4 at 2.72 Å)", "Co": "4 Si (2 at 2.24 and 2 at 2.26 Å), 6 Fe (2 at 2.59 and 4 at 2.72 Å) and 2 Co at 2.61 Å", "Si1": "6 Co at 2.26 Å and 3 Fe at 2.45 Å", "Si2": "3 Co at 2.24 Å and 6 Fe at 2.45 Å"}, "shortest_distances_of_other_pairs_Å": {"Fe–Fe": 3.09, "Si–Si": 3.37}, "lowest_mixture_of_other_formulas": [{"formula": "Fe3Co3Si2", "space_group": "R3m", "share_of_atoms": 0.667, "formation_energy_eV_per_atom": -0.383, "structure_is_from": "the Materials Project"}, {"formula": "FeCoSi2", "space_group": "P2_1", "share_of_atoms": 0.333, "formation_energy_eV_per_atom": -0.397, "structure_is_from": "the Materials Project"}], "energy_above_that_mixture_meV_per_atom": 109}, "structure": {"cell": {"a": 5.916, "c": 3.375}, "sites": [["Fe", "3f", 0.4139, 0, 0], ["Co", "3g", 0.7457, 0, 0.5], ["Si", "1a", 0, 0, 0], ["Si", "2d", "1/3", "2/3", 0.5]], "relaxed_in": "r²SCAN", "before_relaxation": {"source": "a calculated one from the Open Quantum Materials Database", "space_group": "P-62m", "cell": {"a": 5.874, "c": 3.419}, "sites": [["Fe", "3f", 0.4135, 0, 0], ["Co", "3g", 0.7456, 0, 0.5], ["Si", "1a", 0, 0, 0], ["Si", "2d", "1/3", "2/3", 0.5]]}}, "notes_on_the_results": {"notes": ["Another structure of this formula, one from the Materials Project in space group Pnma, lies 19 meV per atom above the crystal."]}, "run_times": {"relaxation_and_ground_state": ["The learned potential PET-OMat, first guess at the structure, which DFT may not use (9 atoms): 10 s on 4 vCPUs (AMD EPYC).", "r²SCAN single point, 9 runs (9 atoms): from 11 s (112 k-points, spin-polarised) to 51 s (1,215 k-points, spin-polarised) on 4 vCPUs (AMD EPYC), summing to 4.8 min.", "r²SCAN single point, 6 runs (spin-polarised): from 14 s (18 atoms, 294 k-points, light settings) to 31 s (18 atoms, 288 k-points, light settings) on 16 vCPUs (AMD EPYC), summing to 2.2 min.", "r²SCAN relaxation, 3 runs (spin-polarised): from 15 s (9 atoms, 539 k-points, 6 steps) to 31 s (18 atoms, 294 k-points, 7 steps) on 16 vCPUs (AMD EPYC), summing to 66 s.", "r²SCAN single point with band energies (9 atoms, 1,215 k-points, bands at 184 k-points, spin-polarised): 23 s on 16 vCPUs (AMD EPYC).", "Together these used 80 vCPU-minutes."]}}